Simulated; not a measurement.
{"formula": "WRh9Ga2", "space_group": "P4/mmm", "property": "optical response and colour of a metal", "method": {"name": "r²SCAN", "program": "dft", "known_error": "In our tests on 21 metals, its reflectance near 633 nm missed the measured one by 4 percentage points in the median, but by 19 to 28 in copper, TiN and AuAl₂, and in an earlier test by 38 in VN."}, "notes": ["The spectrum is that of independent particles, without local fields or spin–orbit coupling. The free electrons' damping isn't calculated, but taken as 0.1 eV. The transitions between bands are smeared by 0.1 eV, and their lifetimes, which would smooth peaks and dips, are left out.", "A reflectance is a flat surface's at normal incidence, and the colour is that of its mirror reflection in daylight. They and ε are means over polarisations. The film is free-standing and has that mean ε, and the sunlight is AM1.5G. The sphere is far smaller than the wavelength, and a value for a range is a mean over photon energy.", "The lowest plasmon is taken as the first energy at which ε₁ rises through zero with an ε₂ under 2, or under 5 if that zero is sharp. The strongest peak of energy loss can lie far higher. Over 8 eV ε₁ often grazes zero, so the plasmon can be many eV wide, and another zero could have counted. Its energy hasn't been tested against measurement."], "structure": {"cell": {"a": 3.821, "c": 11.434}, "sites": [["W", "1a", 0, 0, 0], ["Rh", "1c", 0.5, 0.5, 0], ["Rh", "2e", 0, 0.5, 0.5], ["Rh", "2h", 0.5, 0.5, 0.3312], ["Rh", "4i", 0, 0.5, 0.1635], ["Ga", "2g", 0, 0, 0.3386]], "relaxed_in": "r²SCAN", "starting_structure": "a calculated one, made by putting other elements into a structure from the Materials Project or the Crystallography Open Database and relaxing it with the learned potential PET-OMat"}, "values": {"unscreened_plasma_energy_of_free_electrons_eV": 4.45, "least_unscreened_plasma_energy_over_polarisations_eV": 3.47, "polarisation_of_plasmon_and_onset": "across c", "lowest_plasmon_eV": 21.85, "interband_onset_eV": null, "reflectance_percent": {"450 nm": 66, "550 nm": 66, "633 nm": 63, "650 nm": 64}, "permittivity_at_633_nm": {"ε1": -1.4, "ε2": 36}, "interband_ε2": {"0.5 eV": 100, "0.75 eV": 58, "1 eV": 56, "1.25 eV": 49, "1.5 eV": 45, "2 eV": 36, "3 eV": 23, "5 eV": 7.1}, "plasmonic_quality_−ε1/ε2_at_633_nm": 0.04, "colour_CIELAB": {"L*": 85, "a*": -1, "b*": 0, "C*": 1}, "sunlight_absorbed_by_an_opaque_piece_percent": 32, "daylight_through_a_10_nm_film_percent": 11, "width_of_hyperbolic_range_eV": 0.0, "absorption_of_a_small_sphere_in_water_um2_per_um3": {"400 to 700 nm": 8.7, "700 to 1350 nm": 3.1}, "mean_interband_ε2_from_800_to_2500_nm": 57}, "ground_state": {"method": "r²SCAN", "program": "dft", "energy_above_hull_meV_per_atom": 39, "magnetic_order": "none"}, "notes_on_the_results": {"notes": ["The free electrons' plasma energy is 4.45 eV (4.9 across c and 3.5 along c). The plasmon is given for light polarised across c, where the crystal conducts best. That polarisation's ε₁ first rises through zero at 10.93 eV, but with an ε₂ of 2.4 that is too damped to count as a plasmon. With such a loss a zero counts only if its width is under a fifth of its energy, and this one's width is 7.88 eV. The lowest zero that is sharp, or has little loss, is the plasmon at 21.85 eV.", "For light polarised across c, the ε₂ of the transitions between bands is already over 1 at 0.3 eV, the lowest energy that is looked at, so no onset is given. A clear window, in which it stays under 1 just above the plasmon, is looked for only where the plasmon lies under 5 eV.", "At 633 nm, by axis, ε is −3.0 + 37i across c and 1.7 + 35i along c. Depending on the polarisation, it reflects 64% across c and 61% along c, a contrast of 3 points.", "The absorption of a small sphere of it in water has no strong, clear peak between 0.5 and 5 eV, but rises to 69 μm² per μm³ by 5 eV. The sphere's plasmon needs ε₁ near −3.5 and a small ε₂.", "From 1.88 eV to 2.05 eV, ε₁ is negative for one polarisation and positive for another. But to count as hyperbolic it has to be larger in size than ε₂ in both, and no such range is 0.05 eV wide. Within that stretch it comes nearest at 1.96 eV, where ε is −2.9 + 37i across c and 1.7 + 35i along c."]}, "run_times": {"this_property": ["r²SCAN single point with independent-particle optics (12 atoms, 384 k-points, 192-point k-mesh for the optics, 201 bands, k·p interpolation between the k-points): 1.9 min on 4 vCPUs (AMD EPYC)."]}}